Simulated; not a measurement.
{"formula": "Ca2Zn7Ga", "space_group": "P-4m2", "property": "electric field gradients and quadrupole couplings", "method": {"name": "r²SCAN", "program": "dft", "known_error": "In our tests on 74 crystals, 83 quadrupole couplings of various elements lay typically 10% from the measured ones, and within 25% four times in five, though small ones can be far off."}, "notes": ["The gradients are for atoms at rest. Vzz is the tensor's principal value of largest size. A coupling is the size of eQVzz/h, for the isotope's tabulated quadrupole moment Q (Stone, IAEA, INDC(NDS)-0833, 2021). A site's number counts its element's sites in the structure's order.", "At Ca, Zn1, Zn3, Zn4 and Zn5, a coarser mesh of k-points may change the gradient by up to a quarter, or by 0.04 × 10²¹ V/m² where it is small."], "caution": "Some of these results are doubtful; see the notes after them.", "values": {"sites": {"Ca": {"Vzz_1e21_V_per_m2": 1.0, "asymmetry": 0.33, "isotope": "43Ca", "quadrupole_coupling_size_MHz": 0.989, "highest_NQR_line_MHz": 0.21}, "Zn1": {"Vzz_1e21_V_per_m2": -0.79, "asymmetry": 0.0, "isotope": "67Zn", "quadrupole_coupling_size_MHz": 2.34, "highest_NQR_line_MHz": 0.701}, "Zn2": {"Vzz_1e21_V_per_m2": null}, "Zn3": {"Vzz_1e21_V_per_m2": -1.7, "asymmetry": 0.0, "isotope": "67Zn", "quadrupole_coupling_size_MHz": 5.03, "highest_NQR_line_MHz": 1.51}, "Zn4": {"Vzz_1e21_V_per_m2": 0.82, "asymmetry": 0.24, "isotope": "67Zn", "quadrupole_coupling_size_MHz": 2.42, "highest_NQR_line_MHz": 0.718}, "Zn5": {"Vzz_1e21_V_per_m2": -0.73, "asymmetry": 0.27, "isotope": "67Zn", "quadrupole_coupling_size_MHz": 2.16, "highest_NQR_line_MHz": 0.639}, "Ga": {"Vzz_1e21_V_per_m2": -2.88, "asymmetry": 0.0, "Vzz_axis": "along c", "isotope": "69Ga", "quadrupole_coupling_size_MHz": 11.9, "highest_NQR_line_MHz": 5.96}}}, "structure": {"cell": {"a": 4.176, "c": 10.65}, "sites": [["Ca", "2g", 0, 0.5, 0.2497], ["Zn", "1a", 0, 0, 0], ["Zn", "1b", 0.5, 0.5, 0], ["Zn", "1c", 0.5, 0.5, 0.5], ["Zn", "2g", 0, 0.5, 0.6364], ["Zn", "2g", 0, 0.5, 0.8672], ["Ga", "1d", 0, 0, 0.5]], "relaxed_in": "r²SCAN", "starting_structure": "a calculated one from the Alexandria database"}, "ground_state": {"method": "r²SCAN", "program": "dft", "energy_above_hull_meV_per_atom": 33, "magnetic_order": "none"}, "notes_on_the_results": {"notes": ["In 10²¹ V/m², Vzz comes out as −0.6 (asymmetry 0.00) at Zn2. That isn't given as a value, since it changes much with the k-points.", "By Löwdin's projections, Ga's p orbital along the axis of Vzz holds 1.13 electrons, and the two across it 1.09 each on average. These counts move charge from anions to cations, so they compare only between sites with like neighbours, and to about 0.03 electron. In our tests an imbalance of under 0.2 electron followed the gradient poorly."]}, "run_times": {"this_property": ["r²SCAN single point with electric field gradients (10 atoms, 2,250 k-points): 28 s on 16 vCPUs (AMD EPYC).", "r²SCAN single point with electric field gradients (10 atoms, 968 k-points): 57 s on 4 vCPUs (AMD EPYC).", "r²SCAN single point (10 atoms, 486 k-points): 37 s on 4 vCPUs (AMD EPYC).", "Together these used 14 vCPU-minutes."]}}